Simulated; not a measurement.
{"formula": "RbBa2P5O15", "space_group": "Pc", "property": "the band gap in LAK, TASK, mTASK or HLE17, semilocal stand-ins for a hybrid", "method": {"name": "a meta-GGA made for gaps, starting from the crystal as relaxed in r²SCAN", "program": "VASP 6.6.1", "settings": {"functional": "TASK"}, "run_in": "TASK", "in_general": "Each meta-GGA is self-consistent on the ground state's structure and magnetic order, without spin–orbit coupling. Against measured gaps, our mean signed errors for s–p semiconductors and for insulators over 4.5 eV were: TASK +0.1 and −0.5 eV, mTASK +0.4 and +0.5, LAK −0.2 and −2.4, HLE17 −0.3 and −1.7, and r²SCAN −0.6 and −2.5. All were low for oxides with empty d shells, and TASK averaged −0.7 in oxides and fluorides. VASP gives the levels, and our own scripts find the band edges. Any check in GPAW calls Libxc through a wrapper of our own for LAK and HLE17, and makes some of its PAW files afresh."}, "values": {"band_gap_in_TASK_in_eV": 8.07, "excess_of_the_least_direct_gap_over_the_band_gap_in_TASK_in_eV": 0.04}, "structure": {"cell": {"a": 8.716, "b": 7.334, "c": 13.935, "beta": 128.48}, "sites": [["Rb", "2a", 0, 0.1412, 0.0004], ["Ba", "2a", 0.1829, 0.3402, 0.3788], ["Ba", "2a", 0.5922, 0.3707, 0.2904], ["P", "2a", 0.0921, 0.3933, 0.6082], ["P", "2a", 0.3924, 0.158, 0.985], ["P", "2a", 0.4161, 0.152, 0.7836], ["P", "2a", 0.7601, 0.3456, 0.6195], ["P", "2a", 0.8058, 0.0494, 0.1866], ["O", "2a", 0.1987, 0.455, 0.1986], ["O", "2a", 0.2353, 0.2242, 0.646], ["O", "2a", 0.2953, 0.013, 0.4789], ["O", "2a", 0.3289, 0.2117, 0.8533], ["O", "2a", 0.361, 0.3239, 0.0338], ["O", "2a", 0.4242, 0.049, 0.2773], ["O", "2a", 0.5777, 0.3591, 0.4899], ["O", "2a", 0.5896, 0.2674, 0.8291], ["O", "2a", 0.621, 0.1231, 0.0555], ["O", "2a", 0.7587, 0.1634, 0.6816], ["O", "2a", 0.8112, 0.1244, 0.2882], ["O", "2a", 0.8167, 0.4961, 0.7075], ["O", "2a", 0.9364, 0.2987, 0.616], ["O", "2a", 0.979, 0.0825, 0.1922], ["O", "2a", 0.9947, 0.435, 0.4769]], "relaxed_in": "r²SCAN", "starting_structure": "a measured one from the Crystallography Open Database"}, "notes_on_the_results": {"notes": ["Band gap in TASK, by VASP, on the structure that r²SCAN gave: 8.07 eV, indirect, from the zone-boundary point k = (0.5, 0.5, 0) to Γ. The least direct gap is 8.11 eV, at Γ. Here k is in the reciprocal axes of the conventional cell.", "Band gap in r²SCAN itself, by our DFT code in the ground state: 6.00 eV, indirect, from the zone-boundary point k = (0.5, 0.5, 0) to Γ."]}, "run_times": {"this_calculation": ["VASP, TASK ground state and band-edge search (46 atoms, 18 k-points): 30 min on 16 vCPUs (AMD EPYC)."]}}